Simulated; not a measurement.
{"formula": "KBrF2", "space_group": "R-3m", "property": "effective masses", "method": {"name": "r²SCAN without spin–orbit coupling or phonons, as the bare bands' conductivity masses, averaged over each edge's carriers at 300 K", "program": "The DFT code and BoltzTraP2 26.3.1", "known_error": "We have no test on bands as narrow as its holes', whose masses depend strongly on the functional, and whose real carriers often hop as small polarons, while in our tests the electrons' masses of 12 semiconductors were 8% off HSE06's."}, "notes": ["A carrier's mass is the harmonic mean over directions.", "The distance to the next band is the least at one k-point, among the states within 0.1 eV of the edge.", "Spin–orbit coupling splits a degenerate valence top, and can make the holes' density-of-states mass lighter.", "Coordinates of k are in the reciprocal axes of the conventional cell.", "The remaining notes are on the crystal's structure and ground state.", "The gap of a halide in r²SCAN is typically 25 to 35% too narrow, by our tests."], "structure": {"cell": {"a": 4.322, "c": 17.709}, "sites": [["K", "3a", 0, 0, 0], ["Br", "3b", 0, 0, 0.5], ["F", "6c", 0, 0, 0.3882]], "relaxed_in": "r²SCAN", "starting_structure": "a calculated one from the Open Quantum Materials Database"}, "values": {"electron_mass_mₑ": 1.2, "electron_masses_by_direction_mₑ": {"in the ab plane": 1.8, "along c": 0.69}, "electron_density_of_states_mass_mₑ": 1.2, "effective_density_of_conduction_states_at_300_K_per_cm3": 3.4e+19, "conduction_bottom_at": "zone-boundary point k = (0, 0, 1.5)", "distance_to_the_next_conduction_band_eV": 3.1, "hole_mass_mₑ": 4.4, "hole_masses_by_direction_mₑ": {"in the ab plane": 3.7, "along c": 7.1}, "hole_density_of_states_mass_mₑ": 6.7, "effective_density_of_valence_states_at_300_K_per_cm3": 4.3e+20, "valence_top_at": "Γ", "distance_to_the_next_valence_band_eV": 0.0}, "ground_state": {"method": "r²SCAN", "program": "dft", "energy_above_hull_meV_per_atom": 0, "magnetic_order": "none"}, "notes_on_the_results": {"notes": ["Two bands meet at the valence top, to within 5 meV."]}, "run_times": {"this_property": ["r²SCAN single point with band energies, 5 runs (4 atoms, 108 k-points): from 5 s (bands at 72 k-points) to 12 s (bands at 320 k-points) on 4 vCPUs, summing to 38 s.", "BoltzTraP2, band interpolation and Boltzmann transport (4 atoms, 3 bands, 431 irreducible k-points): 9 s on 4 vCPUs (AMD EPYC).", "Together these used 3.1 vCPU-minutes."]}}